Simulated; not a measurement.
{"material": "monolayer PbI₂ on Ti₂CCl₂", "family": "contacts to monolayer semiconductors", "design": {"channel": "PbI2", "contact": "Ti2CCl2", "face": null}, "system": "monolayer PbI₂ on Ti₂CCl₂", "channel": "PbI₂", "contact": "Ti₂CCl₂", "contact_structure": "chlorine-ended MXene", "contact_face": "(0001)", "method": "One unstrained sheet on a slab of the contact, relaxed in r²SCAN+rVV10 by our DFT code, with 0.1 eV of Gaussian smearing, from a structure that the learned potential PET-MAD had chosen and relaxed. The Fermi level and the electrostatic potential are from r²SCAN+rVV10 single points in our DFT code. The work of separation is from r²SCAN+rVV10 single points on the whole and its two parts, in our DFT code. The free sheet's HSE06 band edges, from our DFT code, with spin–orbit shifts from HSE06 runs with and without the coupling in our DFT code, are placed by the electrostatic potential at the sheet's innermost atoms. The values are the cells' weighted mean. The check against measurements used spin–orbit shifts from r²SCAN+rVV10 in VASP, and wasn't repeated with the shifts that are used here.", "check_against_measurements": {"summary": "Against published spectra of 18 monolayers on clean conductors (such as those of Bruix et al.), hole barriers were 0.20 eV off (root mean square, and 0.64 at worst), and the change from one channel to another 0.13 eV off, while three monolayer transistors' electron barriers (Xing et al. and Liu et al.) were 0.16 to 0.63 eV under the calculated ones. The change from one contact to another is much less sure: in those spectra it was 0.23 eV off, no better than predicting no change (0.20), and in devices, mostly of thicker flakes that were calculated as one sheet, it was 0.34 eV off against 0.42, a gain that rests on one laboratory's series, with only 5 of 14 large calculated changes measured at half their size or more. One more measured contact gave no result, as its relaxation didn't settle. A later comparison, with one spectrum each of MoSSe, WSSe, PtTe₂, phosphorene, arsenene and PbI₂ (such as that of Sakano et al.), was worse: their hole barriers were 0.38 eV off (0.73 for phosphorene), and a change of channel 0.41 eV, against 0.73 for predicting none. Beyond those, only the dichalcogenides of Mo and W, PtSe₂, InSe and GaSe were compared. The other properties, the metallic compounds and most of the other contacts weren't.", "properties": {"electron barrier": {"bar": "missed, with an error of 0.23 eV in a change of contact in spectra, against 0.20 for predicting no change, though it met the bar in devices and, over all the spectra, for a change of channel", "least_change_taken_as_resolved": "0.45 eV"}, "hole barrier": {"bar": "missed, with an error of 0.23 eV in a change of contact in spectra, against 0.20 for predicting no change, though it met the bar in devices and, over all the spectra, for a change of channel", "least_change_taken_as_resolved": "0.45 eV"}}, "failed": {"a barrier's change between two contacts, against spectra": "an error in a change of 0.23 eV, against a bar of 0.40 and 0.20 for predicting no change, though it beat that against devices"}}, "limits": "This is an ideal, clean and static contact to an undoped sheet, unlike a metal that is evaporated straight onto one. The free sheet's edges are moved rigidly, which leaves out the contact's screening of the gap and the mixing of their states. Barriers read from transistors can be far lower. Only pure Fe, Co and Ni have spin, and no charge density wave is looked for, though a contact's free top layer can relax into one. The sheet can shift one thin slab's work function by up to about 0.3 eV.", "definitions": "The electron barrier is the sheet's conduction edge less the Fermi level, and the hole barrier the Fermi level less its valence edge. The spacing is between the two facing planes of atoms. The work of separation parts the two without letting either relax.", "free_sheet": {"structure": "1T", "lattice_A": [4.556, 4.556], "ionisation_energy_eV": 6.732, "electron_affinity_eV": 4.278}, "values": {"electron_barrier_eV": 0.63, "hole_barrier_eV": 1.824, "work_function_of_slab_underside_eV": 4.879, "vacuum_level_change_on_adding_sheet_eV": 0.026, "rigid_work_of_separation_J_per_m2": 0.175, "spacing_between_outer_planes_A": 3.535}, "cells": [{"contact_thickness": "2 layers", "contact_strains": [0.0398, 0.0398], "area_A2": 125.82, "weight": 1, "values": {"electron_barrier_eV": 0.63, "hole_barrier_eV": 1.824, "work_function_of_slab_underside_eV": 4.879, "vacuum_level_change_on_adding_sheet_eV": 0.026, "rigid_work_of_separation_J_per_m2": 0.175, "spacing_between_outer_planes_A": 3.535}, "largest_force_eV_per_A": 0.005, "structure_from_learned_potential": {"cell_A": [[-2.278, 11.836, 0.0], [-9.111, -7.891, 0.0], [0.0, 0.0, 35.369]], "symbols": ["I", "Pb", "I", "I", "Pb", "I", "I", "Pb", "I", "I", "Pb", "I", "I", "Pb", "I", "I", "Pb", "I", "I", "Pb", "I", "Cl", "Cl", "Cl", "Cl", "Cl", "Cl", "Cl", "Cl", "Cl", "Cl", "Cl", "Cl", "Cl", "Ti", "Ti", "Ti", "Ti", "Ti", "Ti", "Ti", "Ti", "Ti", "Ti", "Ti", "Ti", "Ti", "C", "C", "C", "C", "C", "C", "C", "C", "C", "C", "C", "C", "C", "Ti", "Ti", "Ti", "Ti", "Ti", "Ti", "Ti", "Ti", "Ti", "Ti", "Ti", "Ti", "Ti", "Cl", "Cl", "Cl", "Cl", "Cl", "Cl", "Cl", "Cl", "Cl", "Cl", "Cl", "Cl", "Cl", "Cl", "Cl", "Cl", "Cl", "Cl", "Cl", "Cl", "Cl", "Cl", "Cl", "Cl", "Cl", "Cl", "Ti", "Ti", "Ti", "Ti", "Ti", "Ti", "Ti", "Ti", "Ti", "Ti", "Ti", "Ti", "Ti", "C", "C", "C", "C", "C", "C", "C", "C", "C", "C", "C", "C", "C", "Ti", "Ti", "Ti", "Ti", "Ti", "Ti", "Ti", "Ti", "Ti", "Ti", "Ti", "Ti", "Ti", "Cl", "Cl", "Cl", "Cl", "Cl", "Cl", "Cl", "Cl", "Cl", "Cl", "Cl", "Cl", "Cl"], "positions_A": [[-13.731, 2.002, 28.363], [-13.741, 4.627, 26.464], [-11.458, 3.286, 24.585], [-16.016, 5.943, 28.358], [-16.016, 8.579, 26.465], [-13.758, 7.264, 24.577], [-11.457, 5.942, 28.355], [-11.464, 8.582, 26.464], [-9.175, 7.285, 24.585], [-13.737, 9.884, 28.369], [-13.737, 12.512, 26.465], [-11.456, 11.208, 24.559], [-6.91, 5.946, 28.363], [-6.899, 8.578, 26.466], [-4.624, 7.261, 24.561], [-9.182, 9.888, 28.359], [-9.18, 12.519, 26.459], [-6.906, 11.2, 24.562], [-11.457, 13.838, 28.357], [-11.455, 16.466, 26.463], [-9.162, 15.144, 24.568], [0.0, 0.007, 21.026], [-1.393, 3.032, 21.035], [-3.323, 0.308, 21.052], [-5.257, -2.436, 21.057], [-7.187, -5.168, 21.026], [-2.8, 6.067, 21.061], [-4.73, 3.338, 21.056], [-6.662, 0.607, 21.062], [-8.583, -2.134, 21.051], [-4.205, 9.11, 21.058], [-6.139, 6.368, 21.055], [-8.071, 3.643, 21.04], [-9.993, 0.915, 21.053], [-9.637, 4.753, 19.41], [-8.76, -4.047, 19.414], [-1.578, 1.113, 19.414], [-3.503, -1.62, 19.426], [-5.429, -4.352, 19.42], [-10.164, -1.013, 19.426], [-2.979, 4.149, 19.423], [-4.907, 1.416, 19.426], [-6.832, -1.316, 19.426], [-2.455, 9.912, 19.42], [-4.38, 7.181, 19.428], [-6.308, 4.451, 19.423], [-8.236, 1.717, 19.423], [-8.937, -5.968, 18.329], [-1.228, 4.958, 18.336], [-3.156, 2.227, 18.336], [-5.082, -0.505, 18.34], [-7.008, -3.236, 18.335], [-2.629, 7.991, 18.338], [-4.556, 5.262, 18.339], [-6.484, 2.529, 18.339], [-8.411, -0.203, 18.34], [-1.754, -0.81, 18.335], [-5.957, 8.296, 18.339], [-7.884, 5.564, 18.333], [-9.813, 2.831, 18.333], [-0.002, -0.0, 17.244], [-1.404, 3.038, 17.246], [-3.332, 0.304, 17.249], [-5.257, -2.425, 17.251], [-7.183, -5.157, 17.244], [-2.805, 6.072, 17.251], [-4.732, 3.339, 17.25], [-6.659, 0.608, 17.252], [-8.586, -2.12, 17.249], [-4.207, 9.105, 17.25], [-6.132, 6.375, 17.25], [-8.059, 3.641, 17.247], [-9.988, 0.911, 17.25], [-9.637, 4.755, 15.624], [-8.761, -4.046, 15.624], [-1.577, 1.113, 15.624], [-3.504, -1.619, 15.624], [-5.432, -4.35, 15.624], [-10.163, -1.012, 15.624], [-2.979, 4.148, 15.624], [-4.906, 1.416, 15.624], [-6.834, -1.315, 15.624], [-2.453, 9.914, 15.624], [-4.38, 7.183, 15.624], [-6.308, 4.451, 15.624], [-8.235, 1.72, 15.624], [0.0, 0.0, 12.432], [-1.402, 3.035, 12.432], [-3.329, 0.304, 12.432], [-5.257, -2.428, 12.432], [-7.184, -5.159, 12.432], [-2.804, 6.07, 12.432], [-4.731, 3.338, 12.432], [-6.658, 0.607, 12.432], [-8.586, -2.124, 12.432], [-4.205, 9.105, 12.432], [-6.133, 6.373, 12.432], [-8.06, 3.642, 12.432], [-9.988, 0.91, 12.432], [-9.637, 4.755, 10.803], [-8.761, -4.046, 10.803], [-1.577, 1.113, 10.803], [-3.504, -1.619, 10.803], [-5.432, -4.35, 10.803], [-10.163, -1.012, 10.803], [-2.979, 4.148, 10.803], [-4.906, 1.416, 10.803], [-6.834, -1.315, 10.803], [-2.453, 9.914, 10.803], [-4.38, 7.183, 10.803], [-6.308, 4.451, 10.803], [-8.235, 1.72, 10.803], [-8.936, -5.969, 9.717], [-1.226, 4.957, 9.717], [-3.154, 2.226, 9.717], [-5.081, -0.506, 9.717], [-7.009, -3.237, 9.717], [-2.628, 7.992, 9.717], [-4.556, 5.26, 9.717], [-6.483, 2.529, 9.717], [-8.411, -0.202, 9.717], [-1.752, -0.809, 9.717], [-5.958, 8.295, 9.717], [-7.885, 5.564, 9.717], [-9.812, 2.833, 9.717], [0.0, 0.0, 8.628], [-1.402, 3.035, 8.628], [-3.329, 0.304, 8.628], [-5.257, -2.428, 8.628], [-7.184, -5.159, 8.628], [-2.804, 6.07, 8.628], [-4.731, 3.338, 8.628], [-6.658, 0.607, 8.628], [-8.586, -2.124, 8.628], [-4.205, 9.105, 8.628], [-6.133, 6.373, 8.628], [-8.06, 3.642, 8.628], [-9.988, 0.91, 8.628], [-9.637, 4.755, 7.0], [-8.761, -4.046, 7.0], [-1.577, 1.113, 7.0], [-3.504, -1.619, 7.0], [-5.432, -4.35, 7.0], [-10.163, -1.012, 7.0], [-2.979, 4.148, 7.0], [-4.906, 1.416, 7.0], [-6.834, -1.315, 7.0], [-2.453, 9.914, 7.0], [-4.38, 7.183, 7.0], [-6.308, 4.451, 7.0], [-8.235, 1.72, 7.0]]}, "structure_after_dft": {"cell_A": [[-2.278, 11.836, 0.0], [-9.111, -7.891, 0.0], [0.0, 0.0, 35.369]], "symbols": ["I", "Pb", "I", "I", "Pb", "I", "I", "Pb", "I", "I", "Pb", "I", "I", "Pb", "I", "I", "Pb", "I", "I", "Pb", "I", "Cl", "Cl", "Cl", "Cl", "Cl", "Cl", "Cl", "Cl", "Cl", "Cl", "Cl", "Cl", "Cl", "Ti", "Ti", "Ti", "Ti", "Ti", "Ti", "Ti", "Ti", "Ti", "Ti", "Ti", "Ti", "Ti", "C", "C", "C", "C", "C", "C", "C", "C", "C", "C", "C", "C", "C", "Ti", "Ti", "Ti", "Ti", "Ti", "Ti", "Ti", "Ti", "Ti", "Ti", "Ti", "Ti", "Ti", "Cl", "Cl", "Cl", "Cl", "Cl", "Cl", "Cl", "Cl", "Cl", "Cl", "Cl", "Cl", "Cl", "Cl", "Cl", "Cl", "Cl", "Cl", "Cl", "Cl", "Cl", "Cl", "Cl", "Cl", "Cl", "Cl", "Ti", "Ti", "Ti", "Ti", "Ti", "Ti", "Ti", "Ti", "Ti", "Ti", "Ti", "Ti", "Ti", "C", "C", "C", "C", "C", "C", "C", "C", "C", "C", "C", "C", "C", "Ti", "Ti", "Ti", "Ti", "Ti", "Ti", "Ti", "Ti", "Ti", "Ti", "Ti", "Ti", "Ti", "Cl", "Cl", "Cl", "Cl", "Cl", "Cl", "Cl", "Cl", "Cl", "Cl", "Cl", "Cl", "Cl"], "positions_A": [[-13.732, 2.01, 28.288], [-13.747, 4.624, 26.386], [-11.458, 3.281, 24.53], [-16.021, 5.932, 28.273], [-16.018, 8.58, 26.408], [-13.764, 7.27, 24.516], [-11.46, 5.937, 28.264], [-11.467, 8.582, 26.395], [-9.172, 7.282, 24.528], [-13.733, 9.877, 28.305], [-13.737, 12.505, 26.41], [-11.472, 11.206, 24.496], [-6.918, 5.953, 28.288], [-6.893, 8.581, 26.396], [-4.616, 7.256, 24.504], [-9.183, 9.894, 28.27], [-9.18, 12.516, 26.371], [-6.908, 11.195, 24.486], [-11.444, 13.837, 28.273], [-11.45, 16.462, 26.391], [-9.155, 15.155, 24.502], [0.001, 0.009, 20.952], [-1.391, 3.032, 20.961], [-3.321, 0.309, 20.976], [-5.258, -2.434, 20.982], [-7.188, -5.168, 20.952], [-2.801, 6.068, 20.987], [-4.73, 3.339, 20.984], [-6.66, 0.608, 20.988], [-8.583, -2.133, 20.977], [-4.204, 9.11, 20.983], [-6.139, 6.37, 20.981], [-8.071, 3.646, 20.966], [-9.991, 0.916, 20.979], [-9.638, 4.754, 19.327], [-8.76, -4.047, 19.332], [-1.577, 1.114, 19.331], [-3.504, -1.618, 19.343], [-5.431, -4.351, 19.338], [-10.163, -1.012, 19.344], [-2.979, 4.148, 19.342], [-4.906, 1.417, 19.344], [-6.833, -1.316, 19.344], [-2.453, 9.914, 19.338], [-4.38, 7.183, 19.346], [-6.309, 4.451, 19.341], [-8.236, 1.72, 19.341], [-8.937, -5.968, 18.268], [-1.228, 4.959, 18.277], [-3.156, 2.227, 18.277], [-5.081, -0.505, 18.282], [-7.007, -3.236, 18.275], [-2.629, 7.99, 18.281], [-4.556, 5.261, 18.281], [-6.483, 2.529, 18.28], [-8.41, -0.203, 18.281], [-1.754, -0.81, 18.275], [-5.956, 8.296, 18.28], [-7.882, 5.564, 18.273], [-9.812, 2.83, 18.273], [-0.001, -0.002, 17.21], [-1.404, 3.037, 17.212], [-3.331, 0.303, 17.216], [-5.256, -2.427, 17.217], [-7.182, -5.158, 17.21], [-2.804, 6.07, 17.218], [-4.731, 3.338, 17.217], [-6.658, 0.607, 17.218], [-8.585, -2.122, 17.216], [-4.206, 9.104, 17.217], [-6.131, 6.373, 17.216], [-8.058, 3.64, 17.213], [-9.987, 0.909, 17.216], [-9.637, 4.755, 15.581], [-8.761, -4.046, 15.581], [-1.577, 1.113, 15.581], [-3.504, -1.619, 15.581], [-5.432, -4.35, 15.581], [-10.163, -1.012, 15.581], [-2.979, 4.148, 15.581], [-4.906, 1.416, 15.581], [-6.834, -1.315, 15.581], [-2.453, 9.914, 15.581], [-4.38, 7.183, 15.581], [-6.308, 4.451, 15.581], [-8.235, 1.72, 15.581], [0.0, 0.0, 12.492], [-1.402, 3.035, 12.492], [-3.329, 0.304, 12.492], [-5.257, -2.428, 12.492], [-7.184, -5.159, 12.492], [-2.804, 6.07, 12.492], [-4.731, 3.338, 12.492], [-6.658, 0.607, 12.492], [-8.586, -2.124, 12.492], [-4.205, 9.105, 12.492], [-6.133, 6.373, 12.492], [-8.06, 3.642, 12.492], [-9.988, 0.91, 12.492], [-9.637, 4.755, 10.857], [-8.761, -4.046, 10.857], [-1.577, 1.113, 10.857], [-3.504, -1.619, 10.857], [-5.432, -4.35, 10.857], [-10.163, -1.012, 10.857], [-2.979, 4.148, 10.857], [-4.906, 1.416, 10.857], [-6.834, -1.315, 10.857], [-2.453, 9.914, 10.857], [-4.38, 7.183, 10.857], [-6.308, 4.451, 10.857], [-8.235, 1.72, 10.857], [-8.936, -5.969, 9.795], [-1.226, 4.957, 9.795], [-3.154, 2.226, 9.795], [-5.081, -0.506, 9.795], [-7.009, -3.237, 9.795], [-2.628, 7.992, 9.795], [-4.556, 5.26, 9.795], [-6.483, 2.529, 9.795], [-8.411, -0.202, 9.795], [-1.752, -0.809, 9.795], [-5.958, 8.295, 9.795], [-7.885, 5.564, 9.795], [-9.812, 2.833, 9.795], [0.0, 0.0, 8.733], [-1.402, 3.035, 8.733], [-3.329, 0.304, 8.733], [-5.257, -2.428, 8.733], [-7.184, -5.159, 8.733], [-2.804, 6.07, 8.733], [-4.731, 3.338, 8.733], [-6.658, 0.607, 8.733], [-8.586, -2.124, 8.733], [-4.205, 9.105, 8.733], [-6.133, 6.373, 8.733], [-8.06, 3.642, 8.733], [-9.988, 0.91, 8.733], [-9.637, 4.755, 7.097], [-8.761, -4.046, 7.097], [-1.577, 1.113, 7.097], [-3.504, -1.619, 7.097], [-5.432, -4.35, 7.097], [-10.163, -1.012, 7.097], [-2.979, 4.148, 7.097], [-4.906, 1.416, 7.097], [-6.834, -1.315, 7.097], [-2.453, 9.914, 7.097], [-4.38, 7.183, 7.097], [-6.308, 4.451, 7.097], [-8.235, 1.72, 7.097]]}}], "run_times": ["starting structure from the learned potential PET-MAD (151 atoms): 21 s on 16 vCPUs (Intel Xeon).", "r²SCAN+rVV10 relaxation in our DFT code (151 atoms): 817 s on 60 vCPUs (AMD EPYC).", "r²SCAN+rVV10 single point in our DFT code (151 atoms): 293 s on 60 vCPUs (AMD EPYC).", "r²SCAN+rVV10 single points on the whole and its two parts in our DFT code (151 atoms): 219 s on 60 vCPUs (AMD EPYC).", "HSE06 run on the free sheet of PbI₂ for its spin–orbit shifts, without the coupling, started from r²SCAN, in our DFT code (3 atoms): 760 s on 16 vCPUs (Intel Xeon).", "HSE06 run on the free sheet of PbI₂ for its spin–orbit shifts, with the coupling, started from r²SCAN, in our DFT code (3 atoms): 3,174 s on 16 vCPUs (Intel Xeon)."]}